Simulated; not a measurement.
{"formula": "CuGa2AsTe2", "space_group": "I-4m2", "property": "effective masses", "method": {"name": "r²SCAN+rVV10 without spin–orbit coupling or phonons, as the bare bands' conductivity masses, averaged over each edge's carriers at 300 K", "program": "The DFT code and BoltzTraP2 26.3.1"}, "notes": ["A carrier's mass is the harmonic mean over directions.", "The distance to the next band is the least at one k-point, among the states within 0.1 eV of the edge.", "A density-of-states mass gives the effective density of states at 300 K, and can lie under the conductivity mass where a band isn't parabolic.", "Spin–orbit coupling on its heavy atoms can change the masses markedly.", "Spin–orbit coupling splits a degenerate valence top, and can make the holes' density-of-states mass lighter.", "The remaining notes are on the crystal's structure and ground state.", "The ground state's two gaps alone don't show whether spin–orbit coupling has inverted the bands.", "r²SCAN+rVV10 puts Cu's and Ag's filled d levels too high, so such a compound's gap is typically 0.6 to 1.1 eV too narrow, and can close.", "With spin–orbit coupling a gap in r²SCAN+rVV10 is usually too narrow, unless the bands are inverted, so it needn't be nearer the real one than the gap without."], "caution": "Some of these results are doubtful; see the notes after them.", "structure": {"cell": {"a": 4.14, "c": 17.763}, "sites": [["Cu", "2a", 0, 0, 0], ["Ga", "4e", 0, 0, 0.3266], ["As", "2c", 0, 0.5, 0.25], ["Te", "4f", 0, 0.5, 0.582]], "relaxed_in": "r²SCAN+rVV10", "starting_structure": "a calculated one, made by putting other elements into a structure from the Materials Project or the Crystallography Open Database and relaxing it with the learned potential PET-OMat"}, "values": {"electron_mass_mₑ": 0.068, "electron_masses_by_direction_mₑ": {"in the ab plane": 0.065, "along c": 0.074}, "electron_density_of_states_mass_mₑ": 0.06, "effective_density_of_conduction_states_at_300_K_per_cm3": 3.7e+17, "conduction_bottom_at": "Γ", "distance_to_the_next_conduction_band_eV": 0.63, "hole_mass_mₑ": 0.36, "hole_masses_by_direction_mₑ": {"in the ab plane": 0.32, "along c": 0.49}, "hole_density_of_states_mass_mₑ": 0.91, "effective_density_of_valence_states_at_300_K_per_cm3": 2.2e+19, "valence_top_at": "Γ", "distance_to_the_next_valence_band_eV": 0.0}, "ground_state": {"method": "r²SCAN+rVV10", "program": "dft", "energy_above_hull_meV_per_atom": 17, "magnetic_order": "none"}, "notes_on_the_results": {"notes": ["Two bands meet at the valence top.", "The gap of these bands, 0.40 eV, is well under HSE06's with spin–orbit coupling, 0.75, so a light band's mass is probably too light."], "on_the_method": {"known_error": "These bands' gap is far from HSE06's, which our tests don't cover, and a light band's mass can then be off by a factor of two or more."}}, "run_times": {"this_property": ["r²SCAN+rVV10 single point with band energies, 2 runs (6 atoms, 144 k-points): 17 s (bands at 48 k-points) and 27 s (bands at 140 k-points) on 4 vCPUs (AMD EPYC).", "r²SCAN+rVV10 single point with band energies, 4 runs (6 atoms, 144 k-points): from 12 s to 26 s (both of those: bands at 320 k-points) on 16 vCPUs, summing to 75 s.", "BoltzTraP2, band interpolation and Boltzmann transport (6 atoms, 4 bands, 653 irreducible k-points): 22 s on 4 vCPUs (AMD EPYC).", "Together these used 24 vCPU-minutes."]}}